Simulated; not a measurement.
{"formula": "Fe2As3P", "space_group": "Pm", "property": "Bader charges", "method": {"name": "r²SCAN, with Bader's analysis of the density", "program": "our DFT code", "known_error": "In our tests on over 100 crystals, our DFT code's and VASP's mean charges of an element differed by 0.01 e in the median, and by about 0.3 e at most, in perchlorates, where our DFT code's match a calculation with all the electrons."}, "notes": ["A Bader charge is not an oxidation state: in a salt it's usually smaller, and in an alloy it also counts how the atoms share the space.", "Our own script averages the atoms' charges, and gives any maximum of the density on a bond between two like atoms of a non-metal or metalloid to those atoms.", "The remaining notes are on the crystal's structure and ground state.", "r²SCAN puts the magnetic metals Cr, Fe and Co too low in energy beside many of their compounds, so one that has been made can seem unstable, most of all where that element is among its competing phases."], "caution": "The crystal's structure or ground state is in some doubt; see the notes after the results.", "values": {"mean_charges_e": {"Fe": 0.32, "As": -0.12, "P": -0.26}, "mean_basin_volumes_Å3": {"Fe": 10.4, "As": 16.7, "P": 15.6}}, "structure": {"cell": {"a": 5.172, "b": 2.836, "c": 5.887, "beta": 90.7}, "sites": [["Fe", "1a", 0, 0, 0], ["Fe", "1b", 0.4813, 0.5, 0.4846], ["As", "1a", 0.165, 0, 0.6317], ["As", "1a", 0.808, 0, 0.3565], ["As", "1b", 0.6578, 0.5, 0.8638], ["P", "1b", 0.3063, 0.5, 0.1313]], "relaxed_in": "r²SCAN", "starting_structure": "a calculated one from the Open Quantum Materials Database"}, "ground_state": {"method": "r²SCAN", "program": "our DFT code", "energy_above_hull_meV_per_atom": 26, "magnetic_order": "none"}, "notes_on_the_results": {"notes": ["The remaining notes are on the crystal's structure and ground state.", "In r²SCAN, a gap as narrow as this crystal's is often half the real one, or less."]}, "run_times": {"this_property": ["Our DFT code, r²SCAN single point with Bader charges (6 atoms, 450 k-points): 33 s on 4 vCPUs (AMD EPYC)."]}}